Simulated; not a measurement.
{"formula": "SrVO3", "space_group": "P2_1/m", "property": "surface energy and band edges", "of": {"face": "(1 1 -1)", "termination": "O, with 2 O at 0.49 Å beneath it as cut"}, "method": {"name": "r²SCAN+U (U = 1 eV on V) on a slab, with HSE06 for the band edges that are marked so", "program": "dft", "known_error": "Magnets with a gap are untested, and on ten faces of other crystals ionisation energies were on average 0.8 eV too low in r²SCAN and 0.4 eV off in HSE06, and up to 1.7 and 1.1 too low. No slab in those tests had a U."}, "notes": ["The slab was started in the crystal's magnetic order, and no other was tried at the face.", "The moments are sizes, for each element's outermost atoms, however deep those lie. Each is within a sphere whose radius is about 0.4 of its atom's shortest bond, so a change in that bond at the face changes the value by that alone.", "The cut breaks 8.4 Sr–O (2.50 to 2.59 Å) and 4.2 V–O (2.03 Å) bonds per nm², for the two new faces together.", "In the slab's middle, the orbitals that have a U started from the crystal's own filling. Near its faces they went on from a thinner slab's, which had started from that too. The free atoms were slightly shaken. The outer ions' other fillings weren't searched, and one may lie lower.", "The slab is bare and stoichiometric. A learned potential (PET-OMat) chose its cut and starting positions, from which r²SCAN+U relaxed it, with its middle held. A reconstruction may have been missed.", "The remaining notes are on the crystal's structure and ground state.", "r²SCAN+U can choose the wrong magnetic order, or give one to a crystal that really has none.", "A U can give moments to a compound with one d electron that really has none, as it does the metal SrVO₃, and VO₂, whose ions really pair."], "caution": "Some of these results are doubtful; see the notes after them.", "structure": {"cell": {"a": 5.842, "b": 4.006, "c": 6.907, "beta": 110.38}, "sites": [["Sr", "2e", 0.0145, 0.25, 0.2623], ["V", "2e", 0.4976, 0.25, 0.8392], ["O", "2e", 0.2082, 0.25, 0.6437], ["O", "2e", 0.5169, 0.25, 0.1178], ["O", "2e", 0.7943, 0.25, 0.8355]], "relaxed_in": "r²SCAN+U (U = 1 eV on V)", "starting_structure": "a calculated one from the Open Quantum Materials Database", "slab": {"atoms": 60, "thickness_A": 19.0, "surface_cell": {"a": 7.08, "b": 7.33, "gamma": 67.3}}}, "values": {"surface_energy_J_per_m2": 0.6, "ionisation_energy_eV": 4.21, "electron_affinity_eV": 3.08, "ionisation_energy_hse06_eV": 5.15, "electron_affinity_hse06_eV": 2.59, "gap_at_face_eV": 1.13, "tensile_surface_stress_averaged_over_directions_N_per_m": 0.2, "outer_atoms_move_out_from_slab_middle_A": {"O": -0.19}, "moment_within_spheres_of_topmost_atoms_μB": {"V": 0.71}, "their_moment_within_spheres_in_the_crystal_μB": {"V": 0.75}}, "ground_state": {"method": "r²SCAN+U", "program": "dft", "energy_above_hull_meV_per_atom": 24, "magnetic_order": "ferromagnetic", "kind_of_order_is_decided_in_this_method": false}, "notes_on_the_results": {"notes": ["In HSE06 the crystal and the slab may have their open shells in different states, so its band edges are less sure.", "The remaining notes are on the crystal's structure and ground state.", "The crystal lies 24 meV per atom above another structure of this formula, one built by analogy with a form of CaVO₃, in space group Cmmm.", "Another structure of this formula, a measured one (COD 1512117) in space group Pm-3m, lies 12 meV per atom below the crystal.", "The magnetic order is undecided, since the lowest states are too close to rank with confidence.", "The gap depends on the order: in r²SCAN+U and on the same k-points, another state, with opposed spins and no net moment, has a gap that is 0.08 eV wider."]}, "run_times": {"this_property": ["The learned potential PET-OMat, first guess at the structure, which DFT may not use (10 atoms): 9 s on 4 vCPUs (AMD EPYC).", "The learned potential PET-OMat, screening and relaxations of candidate slabs, 3 runs (at most 96 atoms): from 52 s (1 face) to 4.1 min (13 faces) on 16 vCPUs (AMD EPYC), summing to 6.8 min.", "r²SCAN+U relaxation in a fixed cell, 9 runs (spin-polarised): from 17 s (10 atoms, 72 k-points, 6 steps) to 2.5 min (60 atoms, 9 k-points, cell with vacuum, 7 steps) on 16 vCPUs (AMD EPYC), summing to 7.8 min.", "r²SCAN+U single point, 4 runs (spin-polarised): from 9 s (10 atoms, 80 k-points) to 29 s (20 atoms, 9 k-points, cell with vacuum) on 4 vCPUs (AMD EPYC), summing to 57 s.", "r²SCAN+U single point, 8 runs (spin-polarised, cell with vacuum): from 16 s (30 atoms, 6 k-points) to 46 s (60 atoms, 9 k-points) on 16 vCPUs (AMD EPYC), summing to 4.0 min.", "r²SCAN+U single point with band energies, 3 runs (spin-polarised, cell with vacuum): from 80 s (30 atoms, 20 k-points, bands at 46 k-points) to 2.1 min (50 atoms, 12 k-points, bands at 29 k-points) on 16 vCPUs (AMD EPYC), summing to 5.4 min.", "r²SCAN+U single point with band energies (10 atoms, 48 k-points, bands at 1 k-point, spin-polarised): 7 s on 4 vCPUs (AMD EPYC).", "HSE06 single point with band energies (10 atoms, 48 k-points, bands at 3 k-points, spin-polarised): 39 s on 16 vCPUs (Intel Xeon).", "HSE06 single point, 3 runs (spin-polarised, cell with vacuum): from 9.2 min (20 atoms, 9 k-points) to 26 min (40 atoms, 4 k-points) on 16 vCPUs, summing to 51 min.", "Together these used 20 vCPU-hours.", "These runs were for 3 cuts of its faces together."]}}